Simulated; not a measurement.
{"formula": "C20H11F2NO2", "space_group": "P-1", "property": "refractive index and optical absorption", "method": {"name": "r²SCAN+rVV10 by independent particles, moved to HSE06's gap, without excitons, local fields, phonons or spin–orbit coupling", "program": "dft", "known_error": "In our tests on three crystals of molecules or rare-gas atoms the refractive index was 6 to 9% too high, partly because their relaxed cells are denser than the measured ones."}, "notes": ["Local fields, which are strong in a molecule or a molecular ion, would lower the index most along its bonds, and can halve the birefringence, though they hardly changed a carbonate's.", "The onsets rest on HSE06's gap, which is too narrow in such crystals, and leave out excitons, which lower a real edge and so take back much of that error, or reverse it. In our two tests, that gap lay 0.3 and 0.4 eV above the measured edge of absorption.", "Coordinates of k are in the reciprocal axes of the conventional cell.", "The remaining notes are on the crystal's structure and ground state.", "In a crystal of molecules, the gap in r²SCAN+rVV10 was typically 35 to 45% narrower than by G₀W₀ in our tests."], "caution": "Some of these results are doubtful; see the notes after them.", "structure": {"cell": {"a": 7.961, "b": 8.352, "c": 11.691, "alpha": 72.29, "beta": 77.31, "gamma": 74.99}, "sites": [["C", "2i", 0.033, 0.0998, 0.1919], ["C", "2i", 0.0622, 0.9675, 0.293], ["C", "2i", 0.0683, 0.4525, 0.7002], ["C", "2i", 0.0689, 0.0512, 0.6029], ["C", "2i", 0.0941, 0.3201, 0.805], ["C", "2i", 0.1273, 0.7757, 0.8098], ["C", "2i", 0.1943, 0.4514, 0.598], ["C", "2i", 0.2255, 0.9354, 0.6008], ["C", "2i", 0.2426, 0.1882, 0.8069], ["C", "2i", 0.259, 0.7932, 0.7027], ["C", "2i", 0.2948, 0.5246, 0.9106], ["C", "2i", 0.3128, 0.3851, 0.0162], ["C", "2i", 0.3446, 0.3225, 0.5973], ["C", "2i", 0.3653, 0.1914, 0.703], ["C", "2i", 0.4149, 0.668, 0.7072], ["C", "2i", 0.403, 0.7407, 0.0795], ["C", "2i", 0.4137, 0.6079, 0.1823], ["C", "2i", 0.4358, 0.5286, 0.8095], ["C", "2i", 0.4354, 0.3141, 0.394], ["C", "2i", 0.4592, 0.2559, 0.0209], ["H", "2i", 0.0464, 0.4436, 0.3036], ["H", "2i", -0.0005, 0.3217, 0.8874], ["H", "2i", 0.0454, 0.1584, 0.5245], ["H", "2i", 0.1309, 0.1166, 0.1109], ["H", "2i", 0.1863, 0.8754, 0.2945], ["H", "2i", 0.2058, 0.3852, 0.0916], ["H", "2i", 0.2645, 0.0842, 0.8877], ["H", "2i", 0.2865, 0.843, 0.0741], ["H", "2i", 0.3235, 0.9513, 0.5199], ["H", "2i", 0.3067, 0.6048, 0.2581], ["H", "2i", 0.4706, 0.151, 0.1026], ["O", "2i", 0.2955, 0.292, 0.3863], ["O", "2i", 0.4764, 0.3264, 0.4979], ["N", "2i", 0.1478, 0.6466, 0.9103], ["F", "2i", 0.1751, 0.5782, 0.4957], ["F", "2i", 0.51, 0.0655, 0.7011]], "relaxed_in": "r²SCAN+rVV10", "starting_structure": "a measured one from the Crystallography Open Database"}, "values": {"refractive_index_at_long_wavelengths": 1.91, "electronic_permittivity": 3.67, "refractive_index_at_589_nm": 2.04, "refractive_index_at_589_nm_by_polarisation": {"at 36° from b": 1.55, "at 48° from c": 2.11, "at 54° from b": 2.38}, "birefringence_at_long_wavelengths": 0.67, "birefringence_at_589_nm": 0.833, "abbe_number": 6.7, "onset_of_direct_absorption_at_1_per_μm_eV": 2.81, "onset_above_band_gap_eV": 0.03, "onset_of_direct_absorption_at_10_per_μm_eV": 2.89, "direct_absorption_at_589_nm_per_μm": 0, "efficiency_of_an_ideal_solar_cell_0.5_μm_thick_by_direct_absorption_percent": 5.4}, "ground_state": {"method": "r²SCAN+rVV10", "program": "dft", "energy_above_hull_meV_per_atom": 292, "magnetic_order": "none"}, "notes_on_the_results": {"notes": ["Every transition is moved up by 0.61 eV, which makes the least direct gap 2.78 eV, as in HSE06. That is also its band gap.", "The transition across r²SCAN+rVV10's least direct gap, at the zone-boundary point k = (0.5, 0, 0), is forbidden or nearly so: its Kane energy 2|p|²/m is under 0.01 eV. The first transition at that point whose mean Kane energy is 1 eV or more lies 1.13 eV higher.", "Some polarisation reaches 1 per μm at 2.79 eV, but from 3.24 to 3.61 eV none does, and only at 3.71 eV do they all. The first polarisation lies at 41° from a and the last at 27° from a, 19° apart. In between, the strongest absorption falls back to 0.00 per μm, at 3.36 eV.", "Up to 10 eV, the mean ε₂, smoothed by 0.1 eV, has 6 peaks, of which the lowest in energy and the most prominent are 2.3 at 3.0 eV, 5.4 at 4.0 eV, 4.2 at 4.7 eV and 5.6 at 6.0 eV.", "Sunlight (AM1.5G) offers 3.3 mA/cm² above the band gap of 2.78 eV, of which a film 500 nm thick on a mirror, with no reflection at its front, absorbs 2.4. With only the radiative loss of a perfect absorber with that gap, a film's efficiency would be 5.4%.", "A weaker band lies below the main absorption, and the onset at 1 per μm may be either's.", "The remaining notes are on the crystal's structure and ground state.", "Its volume ends 7% smaller and its cell's b ends 8% shorter than in the measured structure from which it began. The calculation leaves out thermal and zero-point expansion."]}, "run_times": {"this_property": ["HSE06 single point with band energies (72 atoms, 18 k-points, bands at 7 k-points): 87 s on 32 vCPUs (Intel Xeon).", "r²SCAN+rVV10 single point with independent-particle optics (72 atoms, 32 k-points, 294 bands, k·p interpolation between the k-points): 1.8 min on 16 vCPUs (Intel Xeon).", "r²SCAN+rVV10 single point with independent-particle optics (72 atoms, 32 k-points, 1 k-point for the optics, 93 empty bands): 44 s on 16 vCPUs (AMD EPYC).", "Together these used 87 vCPU-minutes."]}}